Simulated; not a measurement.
{"formula": "Sr2PtAgZn6", "space_group": "C2/m", "property": "Bader charges", "method": {"name": "r²SCAN, with Bader's analysis of the density", "program": "our DFT code", "known_error": "In our tests on over 100 crystals, our DFT code's and VASP's mean charges of an element differed by 0.01 e in the median, and by about 0.3 e at most, in perchlorates, where our DFT code's match a calculation with all the electrons."}, "notes": ["A Bader charge is not an oxidation state: in a salt it's usually smaller, and in an alloy it also counts how the atoms share the space.", "Our own script averages the atoms' charges, and gives any maximum of the density on a bond between two like atoms of a non-metal or metalloid to those atoms.", "Electrons between the atoms, as in an electride, count as an atom's unless the density has a maximum there.", "The values leave out spin–orbit coupling."], "values": {"mean_charges_e": {"Sr": 1.41, "Pt": -1.3, "Ag": -0.66, "Zn": -0.14}, "mean_basin_volumes_Å3": {"Sr": 20.9, "Pt": 29.8, "Ag": 26.8, "Zn": 19.1}}, "structure": {"cell": {"a": 12.788, "b": 5.173, "c": 8.864, "beta": 133.51}, "sites": [["Sr", "4i", 0.2582, 0, 0.7046], ["Pt", "2a", 0, 0, 0], ["Ag", "2d", 0, 0.5, 0.5], ["Zn", "4i", 0.2472, 0, 0.0843], ["Zn", "8j", 0.0258, 0.2514, 0.78]], "relaxed_in": "r²SCAN", "starting_structure": "a calculated one from the Alexandria database"}, "ground_state": {"method": "r²SCAN", "program": "our DFT code", "energy_above_hull_meV_per_atom": 90, "magnetic_order": "none"}, "run_times": {"this_property": ["Our DFT code, r²SCAN single point with Bader charges (10 atoms, 480 k-points): 13 s on 16 vCPUs (AMD EPYC)."]}}